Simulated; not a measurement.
{"formula": "BaGeSi3O9", "space_group": "P-6c2", "property": "point defect", "of": {"defect": "F on O's site", "site": ["O", "12l", 0.1013, 0.4281, 0.1097]}, "method": {"name": "r²SCAN supercell at one k-point, searched from several starting structures in PBEsol, relaxed in VASP, given its energies by single points in our DFT code, corrected for its size, and set against HSE06's band edges", "program": "VASP 6.6.1 for the supercells' structures, with our DFT code for their energies, our DFT code for the band edges and the permittivity, and pydefect 0.10.1 for the correction", "known_error": "Twenty donors' levels were 0.15 eV from measured ones on average, but the seven deeper than 0.1 eV were 0.4 off and the worst 1.4; formation energies were 0.5 eV off for Schottky and Frenkel pairs, nearly all in halides, and a like calculation of neutral oxygen vacancies was 0.8 eV off. All those tests but the oxygen vacancies' had VASP's energies for the supercells, and not our DFT code's. The cells weren't relaxed again in our DFT code, which would usually change the energies only slightly. A capture's relaxation and emission peak are more sensitive to that."}, "notes": ["The remaining notes are on the crystal's structure and ground state.", "The gap in r²SCAN is typically 20 to 30% too narrow, by our tests."], "caution": "Some of these results are doubtful; see the notes after them.", "structure": {"cell": {"a": 6.599, "c": 9.572}, "sites": [["Ba", "2a", 0, 0, 0], ["Ge", "2c", "1/3", "2/3", 0], ["Si", "6k", 0.4529, 0.039, 0.25], ["O", "6k", 0.4075, 0.2635, 0.25], ["O", "12l", 0.1013, 0.4281, 0.1097]], "relaxed_in": "r²SCAN", "starting_structure": "a calculated one from the Materials Cloud three-dimensional crystals database, as copied in the data set Massive Atomic Diversity"}, "values": {"host_band_gap_eV": 6.0, "stable_charges": [1, -1], "transition_levels": [{"charges": "+1/-1", "above_valence_band_eV": 4.81, "below_conduction_band_eV": 1.19}], "formation_energy_with_fermi_level_at_valence_band_top_eV": {"+1": -2.05, "0": 3.07, "-1": 7.57}, "formation_energy_with_fermi_level_in_mid_gap_eV": 0.95, "growth_for_these_energies": {"favours_the_defect": "most", "chemical_potentials_from_elements_at_0_K_eV": {"F": -3.85, "O": -2.73}, "in_equilibrium_with": ["elemental Ge", "solid SiO₂ from the Materials Project", "solid BaF₂ from the Materials Project", "solid GeO₂ from the Materials Project"]}, "capture_of_a_carrier": {"charge_before": -1, "captures": "hole", "zero_phonon_line_eV": 4.5, "relaxation_energy_eV": 2.87, "mean_phonon_energy_meV": null, "huang_rhys_factor": null, "classical_barrier_to_nonradiative_capture_eV": null, "emission_peak_if_radiative_eV": 1.63, "emission_width_at_300_K_eV": 1.02}}, "ground_state": {"method": "r²SCAN", "program": "our DFT code", "energy_above_hull_meV_per_atom": 0, "magnetic_order": "none"}, "notes_on_the_results": {"notes": ["Charges from +1 to −1 were calculated, in a supercell of 84 atoms whose images lie 9.6 Å apart. There, at one mean-value k-point, away from Γ, VASP relaxed 13 defect structures with PBEsol, and then, with r²SCAN, the best at each charge that the defect held. A relaxation stops, often at its first step in the second functional, once it is predicted to gain under 4 meV more in the first or 8 meV in the second, and that gain is counted. One that runs out of steps may have up to 50 meV left. The size correction (after Kumagai and Oba) uses a static permittivity of 7.6 to 8.5 by axis. Of two sites it is on the one that is lowest at a charge of +1, by 1.10 eV in PBEsol. Its other charges were started only there, and on another site its levels may differ.", "Aligned by the mean electrostatic potential, HSE06's valence-band top lies 0.86 eV below r²SCAN's, and its conduction-band bottom 0.33 eV above r²SCAN's, whose gap is 4.80 eV with the supercell's settings. Unless it is said below, a deep level stays put while those edges move, so its depth changes by that edge's shift.", "The formation energies and levels are from single points in our DFT code with r²SCAN, at the same k-point, on the structures that VASP relaxed: the perfect cell's and the defect's at charges of +1, 0 and −1. The elements' energies are our DFT code's too, as the chemical potentials are. The structures, the spins, the orbitals that decide which states count and the relaxation that follows a capture are VASP's. So are r²SCAN's own gap and band edges above, and the energy by which the perfect crystal traps a carrier, which therefore compares only roughly with the energies here.", "The level (+1/−1) takes more than one electron at once (negative U), and there the charge 0 lies 0.31 eV higher.", "At a charge of +1, it has 1 Si at 1.64 Å, where O had 1 Si at 1.61 Å and 1 Ge at 1.87 Å (of which 1 Ge is now 2.34 Å away), and lies 0.3 Å off the site. At a charge of −1, it has 1 Si at 1.84 Å and 1 Ba at 2.49 Å, where O had 1 Si at 1.61 Å and 1 Ge at 1.87 Å (of which 1 Ge is now 3.04 Å away), and lies 1.6 Å off the site.", "At a charge of −1 the defect can capture a hole from the valence-band top, which frees 4.50 eV. The atoms then rearrange, by 9.9 amu^½ Å in mass-weighted distance, and give 2.87 eV to phonons, so the emission peaks at 1.63 eV. Of that relaxation, 0.42 eV is the correction for the cell's size, mostly for the ions' polarisation beyond it. The motion and its forces are only those within the cell. An atom moves by 1.5 Å or more, so that distance is too long if a like site lies nearer. By the forces that set off that motion, the phonons' mean energy is 48 meV, and so the Huang–Rhys factor is 59. That makes the band 0.88 eV wide at half its height in the cold, and 1.02 eV at 300 K. The two states' parabolas cross 0.23 eV up, which is the classical barrier to capture without light. Any error in HSE06's gap passes into these energies. This capture is at the level (0/−1), 4.50 eV above the valence-band top and 1.50 eV below the conduction-band bottom. That isn't among the levels above, since the state at a charge of 0 misses being stable by 0.31 eV where it comes nearest. In that state, with one unpaired electron and 48% of the atoms' spin on one Ge, it has 1 Si at 1.62 Å, where O had 1 Si at 1.61 Å and 1 Ge at 1.87 Å (of which 1 Ge is now 2.67 Å away), and lies 0.8 Å off the site. One pair of parabolas doesn't describe so long a move, so the phonons' energy, the Huang–Rhys factor and the barrier can't be trusted. The hole is taken from its band's edge, though by this method it first traps itself in this crystal, by 0.69 eV, which would lower the zero-phonon line by as much. In our tests in GaN, this method's emission peaks were 0.15 to 0.9 eV too low.", "F₂ and O₂ are taken as no richer than at 1000 K and 1 bar, and all else is at 0 K. With the Fermi level less than 2.05 eV above the valence-band top its energy is below zero, so it would form until it had pushed the Fermi level back.", "Only the nearest neighbours are listed, so longer bonds may be left out. HSE06 often makes so wide a gap too narrow, by a few tenths of an eV or, in the widest, by over 2 eV, so levels may lie further from one edge or both than is given, and one just inside the true gap may be missed. The edges' error also passes into the formation energies of charged states, and of those with a shallow or localised carrier."]}, "run_times": {"this_property": ["Our DFT code, r²SCAN single point, 5 runs: from 13 s (28 atoms, 48 k-points) to 35 s (84 atoms, 1 k-point, spin-polarised) on 4 vCPUs, summing to 1.7 min.", "Our DFT code, HSE06 single point with band energies (28 atoms, 18 k-points, bands at 1 k-point): 77 s on 16 vCPUs (AMD EPYC).", "Our DFT code, r²SCAN single point with band energies (28 atoms, 75 k-points, bands at 4 k-points): 19 s on 4 vCPUs (AMD EPYC).", "Our DFT code, r²SCAN DFPT Γ-point phonons, permittivity and Born charges with their ground state (28 atoms, 48 k-points, further k-points of its own for the field's response): 85 s on 16 vCPUs (AMD EPYC).", "pydefect, finite-size charge corrections, 13 runs: 2 to 3 s each on 4 vCPUs (AMD EPYC), summing to 29 s.", "Its runs, timed or not, include those on the perfect crystal, and any on an element, but not those behind its hull of competing phases."]}}